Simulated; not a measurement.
{"formula": "CuGaGeTe4", "space_group": "I-4", "property": "electronic permittivity and Born charges", "method": {"name": "HSE06 perturbation theory, with the ions held, on the structure from r²SCAN+rVV10", "program": "dft", "known_error": "In our tests of HSE06 on 19 crystals without moments, the electronic permittivity was typically 2% from the measured one, and at worst 35% too low."}, "notes": ["The structure's stability wasn't tested in HSE06.", "The remaining notes are on the crystal's structure and ground state.", "r²SCAN+rVV10 puts Cu's and Ag's filled d levels too high, so such a compound's gap is typically 0.6 to 1.1 eV too narrow, and can close.", "With spin–orbit coupling a gap in r²SCAN+rVV10 is usually too narrow, so it needn't be nearer the real one than the gap without."], "caution": "Some of these results are doubtful; see the notes after them.", "values": {"electronic_permittivity": null, "refractive_index": null, "principal_refractive_indices": null, "birefringence": null, "reflectance_below_the_gap": null, "electronic_polarisability_Å3_per_formula_unit": null, "electronic_permittivity_tensor": null, "born_charges_e": null}, "structure": {"cell": {"a": 5.891, "c": 11.668}, "sites": [["Cu", "2a", 0, 0, 0], ["Ga", "2c", 0, 0.5, 0.25], ["Ge", "2b", 0, 0, 0.5], ["Te", "8g", 0.2271, 0.2667, 0.868]], "relaxed_in": "r²SCAN+rVV10", "starting_structure": "a calculated one, made by putting other elements into a structure from the Materials Project or the Crystallography Open Database and relaxing it with the learned potential PET-OMat"}, "ground_state": {"method": "r²SCAN+rVV10", "program": "dft", "energy_above_hull_meV_per_atom": 0, "magnetic_order": "none"}, "notes_on_the_results": {"notes": ["Those differ slightly, which adds to the error of any difference between the runs, and can by itself fail a check.", "The numbers that follow are only as calculated, and are too unsure to count as results. The response to a field didn't converge with the k-points of our usual mesh, and no finer one was run.", "Electronic permittivity ε∞, with the ions held: 9.76 in the plane of a and b and 9.82 along c, with a mean of 9.78. Well below the gap and above the vibrations, the mean gives a refractive index of 3.127, and the birefringence is 0.009, with the higher index for a field along c.", "Born charges in e, as means over directions: Cu +0.70, Ga +2.63, Ge +2.35, Te −1.42 (principal values −2.07, −1.54 and −0.65).", "Where the gap without exact exchange is narrow or closed, as it is here, HSE06's electronic permittivity can be far off.", "Spin–orbit coupling more than halves the gap in r²SCAN+rVV10, so these values, which leave it out, may be far off."]}, "run_times": {"this_property": ["HSE06 single point (7 atoms, 36 k-points): 16 s on 16 vCPUs (AMD EPYC).", "HSE06 DFPT permittivity and Born charges with their ground state (7 atoms, 36 k-points): 11 min on 16 vCPUs (AMD EPYC).", "r²SCAN DFPT permittivity and Born charges with their ground state (7 atoms, 36 k-points): 2.4 min on 4 vCPUs (AMD EPYC).", "r²SCAN DFPT permittivity and Born charges with their ground state (7 atoms, 200 k-points, 600-point k-mesh for the density and further k-points of its own for the field's response): 9.3 min on 4 vCPUs (Intel Xeon 6975P-C).", "Together these used 3.9 vCPU-hours."]}}